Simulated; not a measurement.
{"formula": "LiGdCl4", "space_group": "I4_1/a", "property": "magnetocrystalline anisotropy and orbital moments", "method": {"name": "r²SCAN with spin–orbit coupling, in the projected form, by second variation, and then self-consistently", "program": "dft", "known_error": "On insulators of Gd and Eu in our tests, the results that passed our checks missed the measured anisotropy by up to 0.4 meV for each such atom. r²SCAN has no unique form for spins that can tilt. On 60 random magnets with small cells, in the DFT code but with older PAW data and coarser k-meshes, the spin–orbit part in its multicollinear form, which we trust less, differed from the projected form's by a median of 21%, and had the other sign for 6."}, "notes": ["These values belong to the calculated collinear order, which may well not be the real one, and another order would have others.", "A half-filled f shell has next to no orbital moment, so its own anisotropy is small. In our tests on gadolinium and on compounds of it and of europium, the results that passed our checks missed the measured anisotropy by up to 0.4 meV for each such atom in insulators, in r²SCAN, and by up to 1.8 in metals, in PBEsol.", "The anisotropy is for 0 K, and includes the dipolar energy. We haven't tested the orbital moments against measurements.", "The remaining notes are on the crystal's structure and ground state.", "The gap of a halide in r²SCAN is typically 25 to 35% too narrow, by our tests.", "r²SCAN can choose the wrong magnetic order, or give one to a crystal that really has none."], "caution": "Some of these results are doubtful; see the notes after them.", "structure": {"origin_choice": 2, "cell": {"a": 6.465, "c": 13.201}, "sites": [["Li", "4a", 0, 0.25, 0.125], ["Gd", "4b", 0, 0.25, 0.625], ["Cl", "16f", 0.1702, 0.0322, 0.7952]], "relaxed_in": "r²SCAN", "starting_structure": "a measured one from the Crystallography Open Database"}, "values": {"anisotropy_constant_MJ_per_m3": 0.091, "anisotropy_energy_meV_per_magnetic_atom": 0.078, "easy_axis": "c", "direction_is_clear_of_the_known_error": false, "spin_magnetisation_T": 0.59, "orbital_moments_μB": {"spins along c": {"Gd": 0.016}, "spins along a": {"Gd": 0.016}}}, "ground_state": {"method": "r²SCAN", "program": "dft", "energy_above_hull_meV_per_atom": 1, "magnetic_order": "ferromagnetic", "kind_of_order_is_decided_in_this_method": false}, "notes_on_the_results": {"notes": ["Spin–orbit coupling is added to the collinear state by second variation, and then self-consistently. In r²SCAN the spin moments within atomic spheres are Gd 6.97 μB. Without spin–orbit coupling, and on a rough k-mesh, the gap is about 3.5 eV. With the coupling, the narrowest in the self-consistent runs is 3.31 eV.", "The easy axis comes out as c. Spins at right angles to it, along a, cost 0.078 meV per magnetic atom more, so K = 0.091 MJ/m³. K is less than semilocal functionals can miss by for half-filled f shells, so which direction is easier isn't settled.", "In meV per magnetic atom, the energy along a less that along c is made of +0.057 from spin–orbit coupling in second variation, −0.003 from making it self-consistent and +0.024 from the dipolar fields between the atoms (without a sample's shape). Half the change in each element's spin–orbit energy is Li +0.000, Gd +0.059, Cl +0.001. That splits what two elements cause together equally between them, and would add up to the first part if second order were exact.", "Orbital moments are means over a site's atoms, projected on orthogonalised (Löwdin) atomic orbitals, in second variation, and positive where parallel to the atom's spin.", "The anisotropy field 2|K|/M would be 0.386 T and the hardness 0.57, but no field, magnetic hardness or energy product is given as a value, since K's sign isn't settled.", "The dipolar part is summed over the spin density of the run without spin–orbit coupling. It leaves out each atom's field on itself, taking an atom to be all the points that lie nearest to it.", "In its projected form, r²SCAN sees the spin density only along the direction that is being tested, so a tilt of the spins away from that direction has no exchange field.", "The finest k-mesh has 256 points, with a smearing of 0.05 eV. The directions are compared by their free energies at that smearing. The PAW data and the cutoff, of 429 eV, are the defaults of the DFT code.", "The remaining notes are on the crystal's structure and ground state.", "Learned potentials relaxed some other structures of this formula and put them higher, and DFT didn't calculate them, so one may still be lower.", "The magnetic order is undecided, since the lowest states are too close to rank with confidence."]}, "run_times": {"this_property": ["r²SCAN single point (12 atoms, 32 k-points, spin-polarised): 7 s on 8 vCPUs (Intel Xeon).", "NumPy and SciPy, dipolar sum over the spin density: 7 s on 8 vCPUs (Intel Xeon).", "r²SCAN single point with force-theorem magnetic anisotropy, continued from the converged state, 2 runs (12 atoms, 32 k-points, spin-polarised): 29 s and 69 s (256-point k-mesh for the non-self-consistent bands) on 8 vCPUs (Intel Xeon).", "r²SCAN+SOC single point, 2 runs (12 atoms, 256 k-points, non-collinear): 62 s to 1.9 min each on 8 vCPUs (Intel Xeon).", "Together these used 39 vCPU-minutes."]}}